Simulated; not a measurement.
{"formula": "Zr", "space_group": "P6_3/mmc", "property": "core-level binding energy in X-ray photoemission", "of": {"line": "Zr 3d5/2"}, "method": {"name": "HSE06 without the valence electrons' spin–orbit coupling, with a core electron lifted to the Fermi level on one atom in a supercell of 36 atoms, and the valence electrons relaxed (ΔSCF)", "program": "dft", "known_error": "In our tests without moments, this calculation in HSE06 put 15 measured lines of elements past Ti too low by 0.4 to 2.8 eV, so only differences between one element's crystals should be set against measurements."}, "notes": ["The energies are the calculation's own, with no measured line to set their scale. In the supercell, the DFT code's search for a lower state of the electrons was off. Satellites, vibrations and surfaces are left out."], "structure": {"cell": {"a": 3.246, "c": 5.153}, "sites": [["Zr", "2c", "1/3", "2/3", 0.25]], "relaxed_in": "r²SCAN", "starting_structure": "a measured one from the Crystallography Open Database"}, "values": {"binding_energy_from_the_fermi_level_eV": 178.0, "counted_from": "the Fermi level"}, "ground_state": {"method": "r²SCAN", "program": "dft", "energy_above_hull_meV_per_atom": 12, "magnetic_order": "none"}, "notes_on_the_results": {"notes": ["The same calculation in plain r²SCAN gives 179.27 eV. Part of that difference is the core's own, and alike in all of the element's crystals.", "The remaining notes are on the crystal's structure and ground state.", "r²SCAN puts another form of this element lower, and its energy above the hull is measured from that."]}, "run_times": {"this_property": ["HSE06 single point (2 atoms, 864 k-points): 24 s on 16 vCPUs (AMD EPYC).", "HSE06 ΔSCF core-level binding energy from a ground state and a spin-polarised core-hole run (36 atoms, 48 k-points): 23 min on 32 vCPUs (AMD EPYC).", "r²SCAN single point (2 atoms, 864 k-points): 5 s on 4 vCPUs (AMD EPYC).", "r²SCAN ΔSCF core-level binding energy from a ground state and a spin-polarised core-hole run (36 atoms, 48 k-points): 71 s on 16 vCPUs (AMD EPYC).", "Together these used 13 vCPU-hours."]}}